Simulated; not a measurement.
{"formula": "Co9Ge4B2", "space_group": "I-42m", "property": "a calculation that gave no result", "of": {"calculation": "magnetocrystalline anisotropy", "settings": {"functional": "r2SCAN", "self-consistent": false}}, "method": {"name": "magnetocrystalline anisotropy, for the crystal as relaxed in r²SCAN", "program": "dft"}, "notes": ["The remaining notes are on the crystal's structure and ground state.", "r²SCAN puts the magnetic metals Cr, Fe and Co too low in energy beside many of their compounds, so one that has been made can seem unstable, most of all where that element is among its competing phases.", "r²SCAN can give a metal moments that are too large, or that the real one lacks, and can choose the wrong order."], "structure": {"cell": {"a": 8.666, "c": 4.269}, "sites": [["Co", "2a", 0, 0, 0], ["Co", "16j", 0.0756, 0.3006, 0.2422], ["Ge", "8i", 0.1539, 0.1539, 0.7013], ["B", "4c", 0, 0.5, 0]], "relaxed_in": "r²SCAN", "starting_structure": "a calculated one, made by putting other elements into a structure from the Materials Project or the Crystallography Open Database and relaxing it with the learned potential PET-OMat"}, "ground_state": {"method": "r²SCAN", "program": "dft", "energy_above_hull_meV_per_atom": 25, "magnetic_order": "ferromagnetic"}, "notes_on_the_results": {"notes": ["The anisotropy is not settled, since the spins' response to spin–orbit coupling comes out unstable. An unstable response may be the method's fault, or the calculated collinear order may be no minimum."]}, "run_times": {"this_calculation": ["r²SCAN single point with force-theorem magnetic anisotropy, stopped by an error, 3 runs (15 atoms, 360 k-points, spin-polarised): 1.7 to 3.0 min each on 16 vCPUs, summing to 7.2 min."]}}